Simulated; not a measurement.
{"step": "CH3C* → CH2C* + H*", "face": "Mo(111)", "about": "Part of a network of reactions for the thermal atomic layer deposition of Mo on itself. The slab was cut from the crystal at rev-vdW-DF2's lattice (a = 3.149 Å), and is 9.7 Å thick, with its lowest 50% of atoms held. In rev-vdW-DF2 its surface energy is 8% above that of the lowest face that was tried, (110). In rev-vdW-DF2's tests of this slab with Cl, CO and an adatom, a finer k-mesh than the energies' moved an energy of adsorption by up to 0.03 eV (1.5%), a wider cell (where the site was the same) by 0.010 eV (0.6%), and more held layers by 0.06 eV (3.7%), where the percentages are of those energies' mean size.", "method": "Plane-wave PAW DFT in our DFT code. rev-vdW-DF2 made the structures and vibrations, from starts that learned potentials proposed, and r²SCAN+rVV10, optB88-vdW and RPBE are single points on those structures. optB88-vdW is close kin to rev-vdW-DF2, so their agreement shows little, and RPBE has no dispersion, so it binds large fragments too weakly. A star marks what is adsorbed. Each fragment is alone in its cell on a clean face, where a film that grows is crowded and rough. Energies are electronic, with no zero-point energy unless they say so. The slab is Mo84, with its lowest 42 atoms held, in a cell of 1.20 nm² by 25 Å, with a dipole correction. Its k-mesh is 2×2 shifted for structures and 3×3 shifted for energies, which are extrapolated from a Gaussian smearing of 0.2 eV. Each energy had a search for lower electronic states. rev-vdW-DF2's also tested for a magnet, and the other methods have spin only where it found one. Wavenumbers are with the slab held still, so by the reduced mass the stretch of a bond to one of its atoms is too low, by up to about half where that atom is much the lighter. Reactants and products are each at their lowest found, and apart, from runs that aren't among those timed here. Atoms count as bonded within 1.22 times the sum of their covalent radii plus 0.1 Å, and hollows of different stacking aren't told apart.", "search": "The learned potential PET-MAD began 18 scans and 40 guesses with the bonds half made, and refined the lowest, which it also tried at 24 other places. Another learned potential climbed from 32 copies of the lowest tops. DFT tried 1 of the lowest paths, and a lower one may exist. Moves between sites and conformers are taken to be faster than the step. One calculator jumped between all these structures, which is the likely cause of any warning on its trajectory's energy.", "known_errors": ["Against 15 barriers of small molecules on Ru, Rh, Ir and NiAl, derived from measurements (three are those of functionals that match molecular beams, one of them RPBE), the mean absolute error was 0.41 eV (46% of the mean size) in rev-vdW-DF2, 0.50 (55%) in r²SCAN+rVV10, 0.35 (39%) in optB88-vdW and 0.16 (18%) in RPBE. On average rev-vdW-DF2 put the 7 from the gas 0.56 eV (77%) too low, the 5 splittings on the surface 0.29 eV (31%) too low and the 3 recombinations 0.28 eV (22%) too high. In rev-vdW-DF2, 29 differences between them of over 0.2 eV (0.87 on average) were 58% off, and 86% had the right sign. So rev-vdW-DF2 missed our pass mark (0.2 eV and 25%, with differences under 50% off and 85% right in sign). RPBE met it. Trends between faces are barely tested. No measured case had a halogen, a precursor or a large ligand, or was on Mo or a silicide.", "A random 162 steps were searched again on PET-MAD alone, about three times as hard and from another seed. In rev-vdW-DF2 its top was over 0.1 eV lower (about 14% of a typical barrier) in 24, and that much higher in 11. Only 10 of the lower ones were converged saddles that lead to the products, and those were at most 0.5 eV lower.", "As a test of the program alone, VASP made r²SCAN+rVV10 single points on the same structures for 1099 steps of smaller fragments without spin. Its barriers differed from our DFT code's by a mean 0.004 eV (0.6% of their mean size), and by at most 0.03."], "outcome": "The top is a saddle that was converged on DFT's forces, with a negative curvature along its mode. DFT relaxations from its two sides gave the structures before and after it. Those could stop at 0.05 eV/Å, so either may be a shelf and no true minimum.", "top_above_the_reactants_eV": {"rev-vdW-DF2": 0.33, "r²SCAN+rVV10": 0.34, "optB88-vdW": 0.38, "RPBE": 0.38, "range": "0.05 eV, 14% of their mean size (0.05 eV without RPBE)"}, "reaction_energy_eV": {"rev-vdW-DF2": -0.29, "r²SCAN+rVV10": -0.34, "optB88-vdW": -0.29, "RPBE": -0.29, "range": "0.05 eV, 17% of their mean size (0.05 eV without RPBE)", "signs": "agree"}, "rates": {"about": "By transition-state theory, at kT/h over the highest in free energy of the top and the two sides, with no tunnelling, diffusion or count of equivalent paths. Where two fragments meet, a constant is per site, and is to be multiplied by both coverages. The adsorbate's atoms vibrate harmonically on a rigid slab, with imaginary modes and those under 50 cm⁻¹ raised to that, which understates the entropy of what is loosely bound.", "°C": [200, 300, 400], "forward": {"rev-vdW-DF2_zero_point_change_to_the_top_eV": -0.13, "rev-vdW-DF2_prefactor_over_the_top_at_300_°C_per_s": "3.9e+12", "log10_rate_constant_per_s": {"rev-vdW-DF2": [10.4, 10.8, 11.1], "r²SCAN+rVV10": [10.3, 10.7, 11.0], "optB88-vdW": [9.9, 10.4, 10.7], "RPBE": [9.8, 10.4, 10.7], "range": [0.6, 0.4, 0.4], "range_without_RPBE": [0.5, 0.4, 0.4]}}, "backward": {"rev-vdW-DF2_zero_point_change_to_the_top_eV": 0.0, "rev-vdW-DF2_prefactor_over_the_top_at_300_°C_per_s": "4.5e+12", "log10_rate_constant_per_s": {"rev-vdW-DF2": [6.0, 7.2, 8.0], "r²SCAN+rVV10": [5.4, 6.6, 7.5], "optB88-vdW": [5.5, 6.8, 7.6], "RPBE": [5.5, 6.7, 7.6], "range": [0.6, 0.6, 0.5], "range_without_RPBE": [0.6, 0.6, 0.5]}}}, "in_rev-vdW-DF2": {"apart": {"CH3C*": "C to 4 Mo; C to 1 Mo", "CH2C*": "C to 4 Mo; C to 1 Mo", "H*": "H to 2 Mo"}, "along_the_path": {"before": {"eV_against_the_top_on_the_structures_mesh": -0.33, "parting_C2–H5_Å": 1.15, "bonded": "C to 4 Mo; C to 1 Mo"}, "top": {"eV_against_the_top_on_the_structures_mesh": 0.0, "parting_C2–H5_Å": 1.54, "bonded": "C to 4 Mo; C to 1 Mo; H to 1 Mo"}, "after": {"eV_against_the_top_on_the_structures_mesh": -0.59, "parting_C2–H5_Å": 2.86, "bonded": "C to 4 Mo; C to 1 Mo; H to 2 Mo"}}, "at_the_top": {"bonds_to_the_slab_Å": {"C1–Mo(s)": [2.1, 2.19, 2.22, 2.23], "C2–Mo(s)": [2.35], "H5–Mo(s)": [1.87]}, "own_bonds_Å": {"C1–C2": 1.45, "C2–H3": 1.1, "C2–H4": 1.1}, "bader_charge_e": -1.2, "bader_charges_e": {"C1": -0.92, "C2": -0.13, "H3": 0.01, "H4": 0.04, "H5": -0.19}, "work_function_eV": {"clean": 4.27, "with_it": 4.1}, "d_band_centre_of_the_bonded_atoms_when_clean_eV": -0.17, "largest_move_of_a_slab_atom_Å": 0.2, "wavenumbers_cm-1": "985i 188 270 328 423 468 568 854 969 1035 1145 1386 1504 2889 2954", "structure_Å": "C1 0.00 0.00 0.53; C2 -0.83 -0.07 1.71; H3 -1.21 -1.07 2.01; H4 -0.55 0.53 2.59; H5 -2.28 0.22 1.27; Mo(s) -0.71 -0.78 -1.44; Mo(s) 1.10 1.32 -0.69; Mo(s) 1.76 -1.25 0.03; Mo(s) -1.54 1.49 0.11"}}, "run_times": ["a search for a fragment's poses with the learned potential PET-MAD (89 atoms): 151 s on 16 vCPUs (Intel Xeon).", "a search for a step's saddles with the learned potential PET-MAD (89 atoms): 585 s on 16 vCPUs (Intel Xeon).", "rev-vdW-DF2 search for a saddle and its ends in our DFT code, with the learned potential PET-MAD choosing the steps (89 atoms): 424 s on 16 vCPUs (AMD EPYC).", "rev-vdW-DF2 relaxation of a slab in our DFT code (84 atoms): 71 s on 16 vCPUs (Intel Xeon).", "rev-vdW-DF2 single point on a slab in our DFT code, with a search for lower electronic states, 3 runs (84 to 89 atoms): 55 to 929 s each on 16 vCPUs (AMD EPYC, Intel Xeon).", "r²SCAN+rVV10 single point on a slab in our DFT code, with a search for lower electronic states, 2 runs (84 to 89 atoms): 179 to 183 s each on 16 vCPUs (AMD EPYC).", "optB88-vdW single point on a slab in our DFT code, with a search for lower electronic states, 2 runs (84 to 89 atoms): 81 to 172 s each on 16 vCPUs (Intel Xeon).", "RPBE single point on a slab in our DFT code, with a search for lower electronic states, 2 runs (84 to 89 atoms): 144 to 168 s each on 16 vCPUs (Intel Xeon).", "searches for saddles and their ends with a learned potential, and not DFT (89 atoms): 15 s on one shared H100.", "rev-vdW-DF2 force constants of an adsorbate by finite differences in our DFT code (89 atoms): 1,170 s on 16 vCPUs (Intel Xeon)."]}